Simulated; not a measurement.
{"formula": "Cu3Ga3SiSe8", "space_group": "P-4", "property": "point defect", "of": {"defect": "Al on Si's site"}, "method": {"name": "HSE06 supercell at one k-point, with the atoms held where r²SCAN left them after a search in PBEsol, and corrected for its size", "program": "VASP 6.6.1, with our DFT code for the band gap and the permittivities, and pydefect 0.10.1 for the correction"}, "notes": ["Charges from +1 to −1 were calculated, in a supercell of 60 atoms whose images lie 11.2 Å apart. There, at one mean-value k-point, away from Γ, VASP relaxed eight defect structures with PBEsol, and then, with r²SCAN, the best at each charge that the defect held. A relaxation stops, often at its first step in the second functional, once it is predicted to gain under 4 meV more in the first or 8 meV in the second, and that gain is counted. One that runs out of steps may have up to 50 meV left. The size correction (after Kumagai and Oba) uses a static permittivity of 10.4 to 11.1 by axis.", "Only the nearest neighbours are listed, so longer bonds may be left out.", "A shallow level's depth isn't the hybrid's own, since the model takes its mass and permittivity from the study in r²SCAN.", "The remaining notes are on the crystal's structure and ground state.", "r²SCAN puts Cu's and Ag's filled d levels too high, so such a compound's gap is typically 0.6 to 1.1 eV too narrow, and can close."], "caution": "Some of these results are doubtful; see the notes after them.", "values": {"host_band_gap_eV": 1.98, "stable_charges": [0, -1], "transition_levels": [{"charges": "0/-1", "above_valence_band_eV": 0.09, "below_conduction_band_eV": 1.9, "kind": "shallow acceptor"}]}, "structure": {"cell": {"a": 5.612, "c": 10.688}, "sites": [["Cu", "1a", 0, 0, 0], ["Cu", "2g", 0, 0.5, 0.2611], ["Ga", "1c", 0.5, 0.5, 0], ["Ga", "2g", 0, 0.5, 0.7418], ["Si", "1b", 0, 0, 0.5], ["Se", "4h", 0.2479, 0.2488, 0.3895], ["Se", "4h", 0.247, 0.7483, 0.1297]], "relaxed_in": "r²SCAN", "starting_structure": "a calculated one from the Materials Project"}, "ground_state": {"method": "r²SCAN", "program": "our DFT code", "energy_above_hull_meV_per_atom": 6, "magnetic_order": "none"}, "notes_on_the_results": {"notes": ["VASP then ran HSE06 on two of the defect's structures and on the perfect cell, with the atoms held. Those are the states that were stable in r²SCAN or might become so, and the hybrid hasn't tested any other charge. The valence-band top is the perfect cell's highest level, moved by r²SCAN's step from its k-point to the true top, and the gap of 2.0 eV is HSE06's by our DFT code.", "As the Fermi level rises through the gap, the defect's charge goes from 0 to −1. (0/−1) is shallow: no deeper state of its hole was found, and a hydrogen-like model with a calculated band mass of 0.71 free-electron masses binds it by roughly 0.086 eV. No positive state was found to be stable in the gap.", "Counting from the valence-band top, the study from r²SCAN's energies, in the same gap, has (0/−1) shallow, about 0.086 eV from the valence-band top by a hydrogen-like model.", "At a charge of −1, it has 4 Se at 2.39 Å, where Si had 4 Se at 2.30 Å.", "In HSE06 some of the charge is in a band at a charge of 0, so that state is left out.", "These further numbers aren't settled. A state at a charge of 0 isn't counted, since some of the charge is in a band. If it is counted, then by HSE06's own states, at 0 and −1, (0/−1) lies 0.22 eV above the valence-band top. The energy of so spread a hole depends on the cell. At its one k-point, the perfect crystal's highest filled level lies 0.08 eV below the valence-band top, and the hole gains up to 0.10 eV by exchange with itself."], "on_the_method": {"known_error": "Only two deep acceptors' levels were checked, which were 0.06 and 0.13 eV deeper than measured."}}, "run_times": {"this_property": ["Our DFT code, r²SCAN single point (15 atoms, 36 k-points): 15 s on 4 vCPUs (Intel Xeon).", "Our DFT code, HSE06 single point with band energies (15 atoms, 75 k-points, bands at 2 k-points): 3.5 min on 16 vCPUs (AMD EPYC).", "Our DFT code, r²SCAN single point with band energies (15 atoms, 75 k-points, bands at 4 k-points): 22 s on 4 vCPUs (Intel Xeon).", "Our DFT code, r²SCAN DFPT Γ-point phonons, permittivity and Born charges with their ground state (15 atoms, 64 k-points, 216-point k-mesh for the density and further k-points of its own for the field's response): 3.0 min on 16 vCPUs (Intel Xeon).", "pydefect, finite-size charge corrections, 8 runs: 1 to 2 s each on 4 vCPUs (AMD EPYC), summing to 14 s.", "Its runs, timed or not, include those on the perfect crystal, and the semilocal search for the defect's structures."]}}